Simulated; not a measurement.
{"formula": "Cs2RbMo3F12", "space_group": "R-3m", "property": "effective masses", "method": {"name": "r²SCAN+U without spin–orbit coupling or phonons, as the bare bands' conductivity masses, averaged over each edge's carriers at 300 K", "program": "The DFT code and BoltzTraP2 26.3.1"}, "notes": ["A carrier's mass is the harmonic mean over directions.", "The distance to the next band is the least at one k-point, among the states within 0.1 eV of the edge.", "The masses are averaged over magnetic domains.", "A density-of-states mass is that of one band with both spins which would hold as many carriers.", "The moments are held in their order, which a real crystal may have lost at 300 K. Another order, even of nearly the same energy, can halve or double a heavy mass.", "Values are capped at 50 mₑ. A heavier mass is only rough, and the interpolation's noise can make it far too light.", "These masses can depend strongly on the U, and with the same U two codes differed by a quarter in one of our tests. Real carriers in such a crystal may hop as small polarons, which are left out.", "Coordinates of k are in the reciprocal axes of the conventional cell.", "The remaining notes are on the crystal's structure and ground state.", "The gap in r²SCAN+U may be too narrow, but a U on Mo or W can also open a gap in a crystal that is really a metal.", "r²SCAN+U can choose the wrong magnetic order, or give one to a crystal that really has none."], "caution": "Some of these results are doubtful; see the notes after them.", "structure": {"cell": {"a": 7.82, "c": 19.324}, "sites": [["Cs", "6c", 0, 0, 0.3813], ["Rb", "3a", 0, 0, 0], ["Mo", "9d", 0.5, 0, 0.5], ["F", "18h", 0.1308, 0.8692, 0.1489], ["F", "18h", 0.1448, 0.8552, 0.7298]], "relaxed_in": "r²SCAN+U (U = 2.7 eV on Mo)", "starting_structure": "a calculated one from the Alexandria database"}, "values": {"electron_mass_mₑ": 1.5, "electron_masses_by_direction_mₑ": {"in the ab plane": 1.0, "along c": 49}, "electron_density_of_states_mass_mₑ": 1.6, "effective_density_of_conduction_states_at_300_K_per_cm3": 5.3e+19, "conduction_bottom_at": "Γ", "distance_to_the_next_conduction_band_of_its_spin_eV": 0.41, "distance_to_the_conduction_bottom_of_the_other_spin_eV": 0.1, "hole_mass_mₑ": 5.2, "hole_masses_by_direction_mₑ": {"in the ab plane": 3.5, "along c": "over 50"}, "hole_density_of_states_mass_mₑ": 6.7, "effective_density_of_valence_states_at_300_K_per_cm3": 4.4e+20, "valence_top_at": "zone-boundary point k = (0, 0.5, 1)", "distance_to_the_next_valence_band_of_its_spin_eV": 0.18, "distance_to_the_valence_top_of_the_other_spin_eV": 0.26}, "ground_state": {"method": "r²SCAN+U", "program": "dft", "energy_above_hull_meV_per_atom": 8, "magnetic_order": "ferrimagnetic", "kind_of_order_is_decided_in_this_method": false}, "notes_on_the_results": {"notes": ["Holes, whose edge lies at the zone-boundary point k = (0, 0.5, 1): 3.54 mₑ in the ab plane and 65 along c, with a harmonic mean of 5.17. Their density-of-states mass, that of one band with both spins which would hold as many carriers as all their valleys do, is 6.74 mₑ. At the edge's own wavevector, the next band of its spin lies 0.29 eV lower. Among the states within 0.1 eV of the edge, that vertical distance falls to about 0.18 eV. The other spin's edge lies about 0.26 eV lower.", "The remaining notes are on the crystal's structure and ground state.", "The magnetic order is undecided, since the lowest states are too close to rank with confidence.", "The gap depends on the order: in r²SCAN+U and on the same k-points, another state, with opposed spins and no net moment, has a gap that is 0.30 eV wider."], "on_the_method": {"known_error": "We have no test on magnets or on bands as narrow as its holes', whose masses depend strongly on the functional and the U, and whose real carriers often hop as small polarons."}}, "run_times": {"this_property": ["r²SCAN+U single point with band energies, 5 runs (18 atoms, 128 k-points, spin-polarised): from 40 s (bands at 60 k-points) to 88 s (bands at 320 k-points) on 16 vCPUs, summing to 5.0 min.", "BoltzTraP2, band interpolation and Boltzmann transport (18 atoms, 8 bands, 442 irreducible k-points): 5 s on 4 vCPUs (AMD EPYC).", "Together these used 80 vCPU-minutes."]}}